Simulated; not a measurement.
{"material": "amorphous Ta₈₂Al₁₈ oxide", "family": "optical oxide films and glasses", "design": {"base": "Ta", "second": "Al", "second_percent": 18, "third": null, "third_percent": 0, "fourth": null, "fourth_percent": 0}, "nominal_atomic_percent": {"Al": 5.42, "O": 69.88, "Ta": 24.7}, "method": "The learned potential PET-MAD-S 1.6 cooled 6 melts of about 100 atoms (starting temperature 4300 to 4400 K) at 94 to 97 K/ps, with its pressure corrected to DFT's, to 45% of their starting temperature, and then to 300 K in a few ps. r²SCAN+rVV10 then relaxed each glass's atoms and volume at 0 K. Springs kept the hot anions from pairing. So fast a quench leaves more disorder than a real glass has, and the composition may really crystallise or unmix. VASP then calculated the cells in r²SCAN+rVV10 at one k-point, without spin. A cell counts as relaxed if no force is over 0.15 eV/Å. A learned potential proposes how the ions follow a strain or a field, and directions in which it slides are pinned. That can leave one cell's modulus a fifth too high. The moduli are Voigt's averages, an upper bound. Neighbours are counted within 1.32 times the cation's usual distance to its three nearest anions, and their means are over the cations. The mean bond length averages each kind of bond's median. The formation energy is from the elements' crystals and molecules, whose runs had their own cutoff and k-meshes, with no correction. The electrons' responses are plain r²SCAN's. The spectrum is of independent electrons on a finer mesh, with the empty bands raised by HSE06's shift. Tauc's line is fitted where α is 30,000 to 200,000 per cm, and no gap is given where it ends well below the cells' lowest transitions. The index is at 633 nm, from ε∞ in a finite field, with that spectrum's dispersion.", "check_against_measurements": {"summary": "Against measurements on dense films and bulk glasses of oxides and oxynitrides, this method's mean error, and its root-mean-square error in a change, were: density 1% low and 5% (45 cases); Young's modulus 18% low and 21% (29 cases); index 1% high and 3% (34 cases); dielectric constant κ 3% low and 37% (76 cases); Tauc gap 13% low and 23% (31 cases, and 1 with no value). Over amorphous materials of all sorts, they were 1% high and 2% for 50 bond lengths, and 1% high and 13% for 53 coordination numbers. No formation energy or thermal conductivity was compared.", "properties": {"density": {"bar": "met", "least_change_taken_as_resolved": "12%"}, "Young's modulus": {"bar": "missed, with an error in a change of 21% (23% among films), against a bar of 11% and 64% for predicting no change", "least_change_taken_as_resolved": "26%"}, "refractive index": {"bar": "missed, with an error in a change of 4.1% among films, against a bar of 3.5% and 19% for predicting no change", "least_change_taken_as_resolved": "7%"}, "dielectric constant κ": {"bar": "missed, with an error in a change of 37% (45% among films), against a bar of 15% and 90% for predicting no change", "least_change_taken_as_resolved": "57%"}, "Tauc gap": {"bar": "missed, with an error in a change of 23%, against a bar of 9% and 39% for predicting no change", "least_change_taken_as_resolved": "26%"}, "mean bond length": {"bar": "missed, with an error in a change of 2.7% among films, against a bar of 2% and 22% for predicting no change", "least_change_taken_as_resolved": "4%"}, "mean coordination number": {"bar": "missed, with an error in a change of 13% (15% among films), against a bar of 10% and 69% for predicting no change", "least_change_taken_as_resolved": "17%"}}}, "density_g_per_cm3": {"mean": 7.015, "standard_error": 0.076, "cells": 6}, "youngs_modulus_gpa": {"mean": 92.22, "standard_error": 2.266, "cells": 6}, "refractive_index": {"mean": 2.043, "standard_error": 0.02, "cells": 4}, "static_dielectric_constant": {"mean": 16.391, "standard_error": 1.181, "cells": 4}, "tauc_gap_ev": {"mean": 4.668, "standard_error": 0.051, "cells": 4}, "mean_coordination": {"mean": 5.422, "standard_error": 0.024, "cells": 6}, "mean_bond_length_angstrom": {"mean": 1.934, "standard_error": 0.003, "cells": 6}, "formation_energy_ev_per_atom": {"mean": -3.042, "standard_error": 0.003, "cells": 6}, "reuss_lower_bound_on_youngs_modulus_gpa": 74.069, "neighbours": {"Al": {"O": {"number": 4.375, "median_distance_angstrom": 1.784}}, "O": {"Al": {"number": 0.335, "median_distance_angstrom": 1.784}, "Ta": {"number": 2.0, "median_distance_angstrom": 1.959}}, "Ta": {"O": {"number": 5.649, "median_distance_angstrom": 1.959}}}, "spectrum": {"note": "Near and below the gap it includes the defect states that so fast a quench leaves.", "photon_energy_ev": [3.7, 4.2, 4.7, 5.2, 5.7, 6.2, 6.7, 7.2, 7.7], "epsilon_2": [0.0, 0.0, 0.045, 0.622, 2.195, 4.025, 5.036, 5.126, 4.729]}, "notes_on_the_results": {"remarks": ["HSE06's highest filled and lowest empty levels at Γ, which may be a defect's, lie 4.91, 4.68, 4.60, 4.46 eV apart in the cells. It puts the six levels on each side of the gap 1.07 eV further apart, on average, than r²SCAN does.", "Tauc's line is fitted to the cells' mean r²SCAN spectrum of independent electrons, raised by that much, where α is 30,000 to 200,000 cm⁻¹. α first reaches 10,000 cm⁻¹ at 4.85 eV and 100,000 cm⁻¹ at 5.35 eV.", "The cells' own indices are 2.015, 2.002, 2.075, 2.078, and those cells' mean density is 7.074 g/cm³."]}, "run_times": ["melt and quench on the learned potential PET-MAD-S 1.6 (with VASP's single points, to correct its pressure), 5 runs (99 to 100 atoms): 6,946 to 9,806 s each on 4 vCPUs (AMD EPYC).", "r²SCAN+rVV10 relaxation in VASP, 6 runs (99 to 100 atoms): 428 to 1,641 s each on 16 vCPUs (AMD EPYC, Intel Xeon).", "r²SCAN response to a field in VASP, 4 runs (99 to 100 atoms): 1,171 to 2,159 s each on 16 vCPUs (AMD EPYC, Intel Xeon).", "r²SCAN+rVV10 force constants in VASP, 4 runs (99 to 100 atoms): 468 to 894 s each on 16 vCPUs (AMD EPYC, Intel Xeon).", "r²SCAN+rVV10 elastic constants in VASP, 6 runs (99 to 100 atoms): 626 to 1,293 s each on 16 vCPUs (AMD EPYC, Intel Xeon).", "HSE06 levels in VASP, 4 runs (99 to 100 atoms): 209 to 467 s each on 16 vCPUs (AMD EPYC).", "r²SCAN optical spectrum in VASP, 4 runs (99 to 100 atoms): 417 to 936 s each on 16 vCPUs (AMD EPYC, Intel Xeon).", "melt and quench on the learned potential PET-MAD-S 1.6 (99 atoms): 3,576 s on 4 vCPUs (Intel Xeon)."]}